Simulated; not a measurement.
{"formula": "Tl2NpO2F4", "space_group": "C2/m", "property": "Mössbauer parameters", "of": {"nucleus": "237Np"}, "method": {"name": "r²SCAN", "program": "dft", "known_error": "In our tests its isomer shifts missed 6 measured ones by 6 mm/s on average, of a range of 92."}, "notes": ["The parameters are for atoms at rest. They are calculated with harder PAW data than usual. Velocities are for the γ ray of 59.54 keV. They are calculated without the U, on the structure and in the magnetic order that r²SCAN+U gave. The coupling is eQVzz, for the ground level's tabulated quadrupole moment Q of +3886 mb (Stone, IAEA, INDC(NDS)-0833, 2021).", "The isomer shift is against NpAl₂, from the density at the nucleus by a straight line that is fitted to the measured shifts of 6 sites. So few sites, of which only one is in a metal, make the known error itself unsure. The one of Np(VI) was missed by 16 mm/s when it was left out of the fit. We haven't compared this nucleus's calculated couplings with measured ones.", "Spin–orbit coupling is left out, which can move the gradients at and beside Tl and Np. In our tests it moved some heavy elements' by next to nothing, and Bi's in Bi₂Se₃ by over half.", "The gradients are those of the magnetic state, whose order, uneven filling of the orbitals or slight distortion can give a site a gradient or an asymmetry that the structure's symmetry forbids.", "The remaining notes are on the crystal's structure and ground state.", "The ground state's moments on neptunium are the spins alone, without the orbital moments that spin–orbit coupling brings. The real moments on neptunium, and their order, may be quite different, or they may vanish.", "With spin–orbit coupling a gap in r²SCAN+U is usually too narrow, so it needn't be nearer the real one than the gap without.", "r²SCAN+U can choose the wrong magnetic order, or give one to a crystal that really has none."], "caution": "The crystal's structure or ground state is in some doubt; see the notes after the results.", "values": {"sites": {"Np": {"isomer_shift_mm_per_s": -53, "quadrupole_coupling_mm_per_s": null}}}, "structure": {"cell": {"a": 10.507, "b": 6.352, "c": 4.815, "beta": 91.72}, "sites": [["Tl", "4i", 0.3383, 0, 0.6642], ["Np", "2a", 0, 0, 0], ["O", "4i", 0.1374, 0, 0.2285], ["F", "8j", 0.0878, 0.253, 0.7633]], "relaxed_in": "r²SCAN+U (U = 1 eV on Np)", "starting_structure": "a calculated one from the Alexandria database"}, "ground_state": {"method": "r²SCAN+U", "program": "dft", "energy_above_hull_meV_per_atom": 3, "magnetic_order": "ferromagnetic", "kind_of_order_is_decided_in_this_method": false}, "notes_on_the_results": {"notes": ["At Np the calculation gives a quadrupole coupling eQVzz of +200.75 mm/s, from Vzz = +103 towards a neighbouring O and η = 0.31, with Vzz in 10²¹ V/m².", "No quadrupole coupling is given as a value, since the f shell may be partly filled, and this calculation can't be relied on for which of its orbitals are filled.", "No hyperfine field is given, since at Np it usually comes mostly from the 5f electrons' orbital moment, which needs spin–orbit coupling.", "The remaining notes are on the crystal's structure and ground state.", "The magnetic order is undecided, since the lowest states are too close to rank with confidence.", "The electrons with a U may settle in several states, and this is the lowest that a search found in this cell."]}, "run_times": {"this_property": ["r²SCAN single point (9 atoms, 60 k-points, spin-polarised): 21 s on 4 vCPUs (Intel Xeon).", "r²SCAN single point (9 atoms, 240 k-points, spin-polarised): 8 s on 16 vCPUs (AMD EPYC).", "r²SCAN single point with electric field gradients (9 atoms, 240 k-points, spin-polarised, 800 eV cutoff): 42 s on 16 vCPUs (Intel Xeon).", "Together these used 15 vCPU-minutes."]}}